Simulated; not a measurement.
{"formula": "BaAg3Cd2", "space_group": "P6/mmm", "property": "electric field gradients and quadrupole couplings", "method": {"name": "r²SCAN", "program": "dft", "known_error": "In our tests on 74 crystals, 83 quadrupole couplings of various elements lay typically 10% from the measured ones, and within 25% four times in five, though small ones can be far off."}, "notes": ["The gradients are for atoms at rest. Vzz is the tensor's principal value of largest size. A coupling is the size of eQVzz/h, for the isotope's tabulated quadrupole moment Q (Stone, IAEA, INDC(NDS)-0833, 2021)."], "caution": "Some of these results are doubtful; see the notes after them.", "values": {"sites": {"Ba": {"Vzz_1e21_V_per_m2": 7.09, "asymmetry": 0.0, "Vzz_axis": "along c", "isotope": "137Ba", "quadrupole_coupling_size_MHz": 40.5, "highest_NQR_line_MHz": 20.2}, "Ag": {"Vzz_1e21_V_per_m2": 8.48, "asymmetry": 0.09}, "Cd": {"Vzz_1e21_V_per_m2": -6.67, "asymmetry": 0.0}}}, "structure": {"cell": {"a": 6.019, "c": 4.61}, "sites": [["Ba", "1a", 0, 0, 0], ["Ag", "3g", 0.5, 0, 0.5], ["Cd", "2c", "1/3", "2/3", 0]], "relaxed_in": "r²SCAN", "starting_structure": "a calculated one from the Alexandria database"}, "ground_state": {"method": "r²SCAN", "program": "dft", "energy_above_hull_meV_per_atom": 5, "magnetic_order": "none"}, "notes_on_the_results": {"notes": ["At Ag and Cd, a coarser mesh of k-points may change the gradient by up to a quarter, or by 0.04 × 10²¹ V/m² where it is small."]}, "run_times": {"this_property": ["r²SCAN single point with electric field gradients (6 atoms, 3,528 k-points): 10 s on 16 vCPUs (Intel Xeon).", "r²SCAN single point with electric field gradients (6 atoms, 1,694 k-points): 31 s on 4 vCPUs (Intel Xeon).", "Together these used 4.7 vCPU-minutes."]}}